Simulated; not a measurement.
{"formula": "CsK2MnBr5", "space_group": "I4/mcm", "property": "effective masses", "method": {"name": "r²SCAN+U+rVV10 without spin–orbit coupling or phonons, as the bare bands' conductivity masses, averaged over each edge's carriers at 300 K", "program": "The DFT code and BoltzTraP2 26.3.1"}, "notes": ["A carrier's mass is the harmonic mean over directions.", "The distance to the next band is the least at one k-point, among the states within 0.1 eV of the edge.", "The moments are held in their order, which a real crystal may have lost at 300 K. Another order, even of nearly the same energy, can halve or double a heavy mass.", "These masses can depend strongly on the U, and with the same U two codes differed by a quarter in one of our tests. Real carriers in such a crystal may hop as small polarons, which are left out.", "Coordinates of k are in the reciprocal axes of the conventional cell.", "The remaining notes are on the crystal's structure and ground state.", "In our tests on five chlorides and bromides, the gap in r²SCAN with a U was up to 1.5 eV too narrow.", "r²SCAN+U+rVV10 can choose the wrong magnetic order, or give one to a crystal that really has none."], "caution": "Some of these results are doubtful; see the notes after them.", "values": {"electron_mass_mₑ": 5.5, "electron_masses_by_direction_mₑ": {"in the ab plane": 5.7, "along c": 5.1}, "electron_density_of_states_mass_mₑ": 2.1, "effective_density_of_conduction_states_at_300_K_per_cm3": 7.8e+19, "conduction_bottom_at": "Γ", "distance_to_the_next_conduction_band_of_its_spin_eV": 0.04, "hole_mass_mₑ": 3.9, "hole_masses_by_direction_mₑ": {"in the ab plane": 6.2, "along c": 2.3}, "hole_density_of_states_mass_mₑ": 3.1, "effective_density_of_valence_states_at_300_K_per_cm3": 1.4e+20, "valence_top_at": "zone-boundary point k = (0, 0, 1)", "distance_to_the_next_valence_band_of_its_spin_eV": 0.05}, "structure": {"cell": {"a": 8.958, "c": 15.024}, "sites": [["Cs", "4a", 0, 0, 0.25], ["K", "8h", 0.1578, 0.6578, 0], ["Mn", "4b", 0, 0.5, 0.25], ["Br", "4c", 0, 0, 0], ["Br", "16l", 0.1508, 0.6508, 0.3567]], "relaxed_in": "r²SCAN+U+rVV10 (U = 1.7 eV on Mn)", "starting_structure": "a calculated one from the Alexandria database"}, "ground_state": {"method": "r²SCAN+U+rVV10", "program": "dft", "energy_above_hull_meV_per_atom": 23, "magnetic_order": "antiferromagnetic"}, "notes_on_the_results": {"on_the_method": {"known_error": "We have no test on magnets or on bands as narrow as its electrons' and holes', whose masses depend strongly on the functional and the U, and whose real carriers often hop as small polarons."}}, "run_times": {"this_property": ["r²SCAN+U+rVV10 single point with band energies, 5 runs (18 atoms, 75 k-points, spin-polarised): from 33 s (bands at 18 k-points) to 3.8 min (bands at 320 k-points) on 16 vCPUs, summing to 9.2 min.", "BoltzTraP2, band interpolation and Boltzmann transport (18 atoms, 24 bands, 135 irreducible k-points): 8 s on 4 vCPUs (AMD EPYC).", "Together these used 2.5 vCPU-hours."]}}